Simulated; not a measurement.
{"formula": "Zr2TiBi", "space_group": "P4/mmm", "property": "orbital make-up of the electronic states", "method": {"name": "r²SCAN, with Löwdin's projections of the states", "program": "our DFT code", "known_error": "In our tests on 61 crystals, our DFT code and VASP agreed within 0.05 eV on a centre and 1 point on a share nine times in ten, but another choice of orbitals often changes a share by 10 to 60% of itself, and typically moves a centre by 0.1 eV, or by 0.3 for an early metal's d and 0.7 for a metal's p."}, "notes": ["Our DFT code projects the states on free atoms' orbitals, made orthogonal by Löwdin's method, and our own script averages over energy, so counts and shares are approximate.", "A shell's centre is the mean energy of the middle 80% of its filled states, over all its element's atoms, and its marks are the means around their 10% and 90% points. Its count includes its share of the bonds, so a formally empty shell has one too.", "Energies are from the Fermi level, and states are counted down to −17 eV. A shell may have gaps between its marks, so its centre is a mean and needn't be a level. Weight in a distant band can pull a mark far out, and the centre too.", "Densities of states are of both spins, and are converged to about 5%, except beside narrow peaks and in dips. Those at the Fermi level are averaged over about 0.1 eV, so beside a steep edge they take in its tail.", "The rest of the states lies in shells that aren't named, such as most elements' outer s, or in no orbital, as between the atoms. Most metals' empty p shells aren't projected on, so their neighbours' counts and shares take in part of that weight.", "These states are calculated without spin–orbit coupling, which would split Bi 6p.", "The remaining notes are on the crystal's structure and ground state.", "r²SCAN can give a metal moments that are too large, or that the real one lacks, and can choose the wrong order."], "structure": {"cell": {"a": 3.764, "c": 6.287}, "sites": [["Zr", "2g", 0, 0, 0.247], ["Ti", "1c", 0.5, 0.5, 0], ["Bi", "1d", 0.5, 0.5, 0.5]], "relaxed_in": "r²SCAN", "starting_structure": "a calculated one from the Alexandria database"}, "values": {"filled_shells": {"Zr 4d": {"electrons_per_atom": 3.2, "centre_eV": -1.8, "lower_mark_eV": -4.6, "upper_mark_eV": -0.5}, "Ti 3d": {"electrons_per_atom": 2.9, "centre_eV": -1.27, "lower_mark_eV": -2.6, "upper_mark_eV": -0.5}, "Bi 6s": {"electrons_per_atom": 1.6, "centre_eV": -11.88, "lower_mark_eV": -12.5, "upper_mark_eV": -9.6}, "Bi 6p": {"electrons_per_atom": 3.6, "centre_eV": -3.61, "lower_mark_eV": -5.3, "upper_mark_eV": -1.4}}, "states_at_the_fermi_level_per_eV_per_atom": 0.57, "mean_states_per_eV_per_atom_in_ranges_from_the_fermi_level": {"−1.5 to 0 eV": 0.95, "−0.3 to 0 eV": 0.6, "0 to 0.3 eV": 0.85, "0 to 1.5 eV": 0.97}, "shares_at_the_fermi_level_percent": {"Zr 4d": 63, "Ti 3d": 26, "Bi 6p": 2, "the rest": 9}, "states_at_the_fermi_level_per_eV_per_atom_of_its_element": {"Zr 4d": 0.72, "Ti 3d": 0.59, "Bi 6s": 0.009, "Bi 6p": 0.043}}, "ground_state": {"method": "r²SCAN", "program": "our DFT code", "energy_above_hull_meV_per_atom": 62, "magnetic_order": "antiferromagnetic"}, "notes_on_the_results": {"notes": ["Within 1.5 eV of the Fermi level the density of states, per eV and atom and averaged over about 0.1 eV, is highest (1.64) at −1.05 eV. It stays above half of that from −2.08 to −0.68 eV, which reaches beyond those 1.5 eV. Within 1.5 eV of the Fermi level it is lowest (0.37) at −0.45 eV."]}, "run_times": {"this_property": ["Our DFT code, r²SCAN single point with density of states (8 atoms, 7×7×7 k-mesh, 14×14×14 k-mesh for the density of states, spin-polarised): 21 s on 16 vCPUs (AMD EPYC)."]}}